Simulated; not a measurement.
{"formula": "Na3NiGa2O6", "space_group": "C2/m", "property": "relaxed structure and formation energy", "method": {"name": "r²SCAN+U (U = 2.4 eV on Ni)", "program": "dft", "known_error": "On oxides and halides with a U in our tests, it missed measured formation enthalpies by 0.03 eV per atom and volumes by 1% on average. Its competing phases and elements may have used any of our builds. Put on one zero, their energies agreed within 0.13 meV per atom in nine of ten, but about one magnetic run in fifty ended in another state."}, "notes": ["A learned potential took the relaxation's first steps, and DFT finished it. No distortion of lower symmetry was looked for, except any that an order of spins or orbitals brings, so the crystal may be unstable against one.", "The hull is built from a list of measured and predicted phases of these elements, in the same method. Most of those were relaxed by a learned potential and then loosely by DFT, which in a few left the potential's cell as it was.", "The energies of the metals with a U, and of O₂, F₂ and Cl₂, each have a shift that is fitted to measured formation enthalpies.", "A label such as Na1 counts that element's sites, in the structure's order.", "The formation energy is relative to bcc Na, Ni's fitted energy, α-Ga and O₂'s fitted energy.", "Our list of phases has no other structure of this formula, so none was compared.", "Its gap is called direct or indirect in the zone of the magnetic cell, which is twice as large as the crystal's primitive cell and folds its bands.", "In our tests on oxides, the gap in r²SCAN with a U missed measured ones by 0.5 eV on average, and was about as often too wide as too narrow.", "r²SCAN+U can choose the wrong magnetic order, or give one to a crystal that really has none."], "caution": "Some of these results are doubtful; see the notes after them.", "values": {"formation_energy_eV_per_atom": -1.858, "energy_above_hull_meV_per_atom": 18, "band_gap_eV": 0.86, "gap_is_direct": false, "least_direct_gap_eV": 0.93, "density_g_per_cm3": 4.99, "volume_Å3_per_atom": 10.07, "magnetic_order": "antiferromagnetic", "kind_of_order_is_decided_in_this_method": true, "net_moment_μB_per_formula_unit": 0.0, "dimensions_of_bonding": 3, "is_polar": false, "nearest_neighbours_Å": {"Ni–O": 1.9, "Ga–O": 1.97, "Na–O": 2.31}, "neighbours": {"Na1": "6 O (4 at 2.34 and 2 at 2.38 Å) [NaO₆ octahedron, angles 78 to 102°]", "Na2": "6 O (2 at 2.31, 2 at 2.34 and 2 at 2.35 Å) [NaO₆ octahedron, angles 77 to 104°]", "Ni": "6 O (2 at 1.90 and 4 at 2.05 Å) [NiO₆ octahedron, angles 85 to 95°]", "Ga": "6 O (2 at 1.97, 2 at 2.01 and 2 at 2.05 Å) [GaO₆ octahedron, angles 83 to 96°]", "O1": "1 Ni at 1.90 Å, 2 Ga at 2.05 Å and 3 Na (2 at 2.35 and 1 at 2.38 Å)", "O2": "2 Ga at 1.97 and 2.01 Å, 1 Ni at 2.05 Å and 3 Na (1 at 2.31 and 2 at 2.34 Å)"}, "shortest_distances_of_other_pairs_Å": {"Ga–Ga": 2.92, "Na–Na": 2.94, "Ni–Ga": 2.96, "Na–Ni": 3.14, "Na–Ga": 3.14}, "lowest_mixture_of_other_formulas": [{"formula": "NaGaO2", "space_group": "Pna2_1", "share_of_atoms": 0.667, "formation_energy_eV_per_atom": -2.134, "structure_is_from": "the Materials Project"}, {"formula": "NaNiO2", "space_group": "C2/m", "share_of_atoms": 0.333, "formation_energy_eV_per_atom": -1.359, "structure_is_from": "the Materials Project"}], "energy_above_that_mixture_meV_per_atom": 18}, "structure": {"cell": {"a": 5.071, "b": 9.015, "c": 5.528, "beta": 107}, "sites": [["Na", "2a", 0, 0, 0], ["Na", "4g", 0, 0.3353, 0], ["Ni", "2d", 0, 0.5, 0.5], ["Ga", "4h", 0, 0.1699, 0.5], ["O", "4i", 0.2427, 0, 0.6899], ["O", "8j", 0.238, 0.3321, 0.7017]], "relaxed_in": "r²SCAN+U (U = 2.4 eV on Ni)", "before_relaxation": {"source": "a calculated one from the Alexandria database", "space_group": "C2/m", "cell": {"a": 5.146, "b": 9.155, "c": 5.613, "beta": 106.97}, "sites": [["Na", "2a", 0, 0, 0], ["Na", "4g", 0, 0.3351, 0], ["Ni", "2d", 0, 0.5, 0.5], ["Ga", "4h", 0, 0.17, 0.5], ["O", "4i", 0.2428, 0, 0.6903], ["O", "8j", 0.2384, 0.3323, 0.7016]]}}, "notes_on_the_results": {"notes": ["Through its 6 O, each Na shares edges with 6 Na, 2 Ni and 4 Ga, and corners with 2 Ni and 4 Ga. Through its 6 O, Ni shares edges with 6 Na and 6 Ga, and corners with 6 Na. Through its 6 O, Ga shares edges with 6 Na, 3 Ni and 3 Ga, and corners with 6 Na.", "Occupations of the d shells' natural orbitals, out of 1 for each spin, with U = 2.4 eV on Ni: Ni, majority 1.00 × 4, 0.61 and minority 1.00 × 3, 0.35, 0.24.", "The electrons with a U may settle in several states, and this is the lowest that a search found in this cell."]}, "run_times": {"relaxation_and_ground_state": ["The learned potential PET-OMat, first guess at the structure, which DFT may not use (12 atoms): 7 s on 4 vCPUs (AMD EPYC).", "r²SCAN+U single point, 11 runs: from 6 s (12 atoms, 100 k-points, light settings) to 23 s (12 atoms, 80 k-points, spin-polarised) on 4 vCPUs (Intel Xeon), summing to 2.5 min.", "r²SCAN+U single point, 7 runs (spin-polarised): from 6 s (24 atoms, 60 k-points, light settings) to 35 s (24 atoms, 160 k-points) on 16 vCPUs (Intel Xeon), summing to 93 s.", "r²SCAN+U search for the lowest filling of the orbitals, 3 runs (spin-polarised, light settings): from 15 s (24 atoms, 12 k-points) to 31 s (12 atoms, 3×3×3 k-mesh) on 4 vCPUs (Intel Xeon), summing to 64 s.", "r²SCAN+U relaxation (12 atoms, 160 k-points, spin-polarised, 8 steps): 16 s on 16 vCPUs (Intel Xeon).", "r²SCAN+U single point with band energies, 3 runs (24 atoms, 160 k-points, spin-polarised): from 31 s (bands at 15 k-points) to 68 s (bands at 275 k-points) on 16 vCPUs (Intel Xeon), summing to 2.2 min.", "Together these used 79 vCPU-minutes."]}}